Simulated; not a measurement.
{"formula": "C7H12O10SZn", "space_group": "Cc", "property": "band gap under pressure", "method": {"name": "r²SCAN+rVV10, from cells of slightly less and more volume with the shape and atoms relaxed, at 0 K", "program": "dft", "known_error": "In our tests of r²SCAN on nine mostly stiff crystals without moments, the gap's dE/d ln V was on average 1.0 eV from the measured one and its dE/dP 7 meV per GPa, though a soft crystal's error per GPa can be many times that."}, "notes": ["Its molecules, chains or layers are only weakly bound to one another, so the modulus, and any slope per GPa, is rough.", "The remaining notes are on the crystal's structure and ground state.", "The gap in r²SCAN+rVV10 is typically 20 to 30% too narrow, by our tests."], "structure": {"cell": {"a": 10.362, "b": 16.147, "c": 6.982, "beta": 94.62}, "sites": [["Zn", "4a", -0.0032, 0.1059, -0.0024], ["H", "4a", 0.0701, 0.392, 0.0202], ["H", "4a", 0.1013, 0.2476, 0.1181], ["H", "4a", 0.1018, 0.2501, 0.8906], ["H", "4a", 0.1604, 0.4686, 0.5793], ["H", "4a", 0.2544, 0.1365, 0.3063], ["H", "4a", 0.2805, 0.3306, 0.3217], ["H", "4a", 0.2949, 0.1383, 0.8708], ["H", "4a", 0.2904, 0.3446, 0.7], ["H", "4a", 0.3916, 0.4561, 0.8938], ["H", "4a", 0.3964, 0.3103, 0.2004], ["H", "4a", 0.4164, 0.3214, 0.8214], ["H", "4a", 0.4571, 0.4608, 0.1028], ["C", "4a", 0.0113, 0.4462, 0.9866], ["C", "4a", 0.0609, 0.4756, 0.5201], ["C", "4a", 0.1706, 0.0022, 0.2787], ["C", "4a", 0.3049, 0.0059, 0.8651], ["C", "4a", 0.3562, 0.0848, 0.9015], ["C", "4a", 0.3839, 0.0644, 0.4063], ["C", "4a", 0.4829, 0.0938, 0.976], ["O", "4a", 0.0975, 0.0607, 0.7649], ["O", "4a", 0.102, 0.2137, 0.0023], ["O", "4a", 0.1293, 0.2927, 0.3434], ["O", "4a", 0.133, 0.309, 0.6883], ["O", "4a", 0.1346, 0.0737, 0.2183], ["O", "4a", 0.3421, 0.1416, 0.3735], ["O", "4a", 0.3642, 0.3516, 0.2872], ["O", "4a", 0.3805, 0.3626, 0.7281], ["O", "4a", 0.4034, 0.4924, 0.006], ["O", "4a", 0.4448, 0.2523, 0.0081], ["S", "4a", 0.051, 0.3075, 0.5068]], "relaxed_in": "r²SCAN+rVV10", "starting_structure": "a measured one from the Crystallography Open Database"}, "values": {"gap_slope_with_pressure_meV_per_GPa": -47.6, "gap_slope_with_log_volume_eV": 1.38, "least_direct_gap_slope_with_log_volume_eV": 1.38, "hydrostatic_bulk_modulus_GPa": 29.0}, "ground_state": {"method": "r²SCAN+rVV10", "program": "dft", "energy_above_hull_meV_per_atom": 108, "band_gap_eV": 3.5, "magnetic_order": "none"}, "notes_on_the_results": {"notes": ["With 2% less and more volume (steps of 0.02 in ln V), and the shape and atoms relaxed, the pressure changes by +0.60 and −0.56 GPa, which is a bulk modulus of 29.0 GPa. Each 1% of volume changes a by 0.40%, b by 0.27% and c by 0.38%, and the angles too.", "The r²SCAN+rVV10 gap changes by −30 meV when squeezed and by +25 meV when stretched, so dE/d ln V is 1.38 eV and dE/dP is −47.6 meV per GPa.", "The gap stays direct, so the least direct gap has nearly the same slope."]}, "run_times": {"this_property": ["r²SCAN+rVV10 relaxation in a fixed cell, 7 runs (62 atoms, 72 k-points): from 45 s (1 step) to 2.1 min (8 steps) on 16 vCPUs (AMD EPYC), summing to 11 min.", "r²SCAN+rVV10 single point with band energies, 3 runs (62 atoms, 24 k-points, bands at 39 k-points): 32 to 34 s each on 16 vCPUs (AMD EPYC), summing to 98 s.", "Together these used 3.4 vCPU-hours."]}}